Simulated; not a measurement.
{"formula": "Cs2KAg2Br7", "space_group": "I4/mmm", "property": "Bader charges", "method": {"name": "r²SCAN+rVV10, with Bader's analysis of the density", "program": "our DFT code", "known_error": "In our tests on over 100 crystals, our DFT code's and VASP's mean charges of an element differed by 0.01 e in the median, and by about 0.3 e at most, in perchlorates, where our DFT code's match a calculation with all the electrons."}, "notes": ["Sites are numbered by element in the order of the structure's list, and are given only where an element's atoms differ by 0.05 e or more.", "A Bader charge is not an oxidation state: in a salt it's usually smaller, and in an alloy it also counts how the atoms share the space.", "Our own script averages the atoms' charges, and gives any maximum of the density on a bond between two like atoms of a non-metal or metalloid to those atoms.", "Electrons between the atoms, as in an electride, count as an atom's unless the density has a maximum there."], "caution": "The crystal's structure or ground state is in some doubt; see the notes after the results.", "structure": {"cell": {"a": 5.36, "c": 27.704}, "sites": [["Cs", "4e", 0, 0, 0.1787], ["K", "2a", 0, 0, 0], ["Ag", "4e", 0, 0, 0.4047], ["Br", "2b", 0, 0, 0.5], ["Br", "4e", 0, 0, 0.3079], ["Br", "8g", 0, 0.5, 0.0877]], "relaxed_in": "r²SCAN+rVV10", "starting_structure": "a calculated one from the Alexandria database"}, "values": {"mean_charges_e": {"Cs": 0.85, "K": 0.88, "Ag": 0.64, "Br": -0.55}, "charges_of_unlike_sites_e": {"Br1": -0.42, "Br2": -0.67, "Br3": -0.53}, "mean_basin_volumes_Å3": {"Cs": 38.8, "K": 23.2, "Ag": 16.8, "Br": 36.5}}, "ground_state": {"method": "r²SCAN+rVV10", "program": "our DFT code", "energy_above_hull_meV_per_atom": 31, "magnetic_order": "none"}, "notes_on_the_results": {"notes": ["The basins leave out 2% of the cell, where the density is under 0.001 electrons per bohr³.", "The remaining notes are on the crystal's structure and ground state.", "By the formula's charges, there are holes on its Ag or its anions, which r²SCAN+rVV10 may spread too far. So the real crystal may have moments or a gap, as most other salts with such holes do in our calculations."]}, "run_times": {"this_property": ["Our DFT code, r²SCAN+rVV10 single point with Bader charges (12 atoms, 243 k-points): 5 s on 16 vCPUs (AMD EPYC)."]}}